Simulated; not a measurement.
{"title": "Dissociative adsorption, on bare anatase TiO₂(101): Si₂Cl₆ dissociates at its bond to SiCl₃", "sort": "dissociative adsorption", "process": "Steps of this sort occur in chemical vapour and atomic layer deposition. These molecules and this surface are one of many combinations that were calculated for comparison, and need not be a working process.", "equation": "Si₂Cl₆ → SiCl₃* + SiCl₃*", "notation": "A star marks what is bound to the surface. SiCl₃ is trichlorosilyl.", "surface": "bare anatase TiO₂(101)", "molecules": ["Si₂Cl₆, hexachlorodisilane (HCDS)"], "series": [{"series": "on several surfaces: Si₂Cl₆ dissociates at its bond to SiCl₃", "what_changes": "the surface", "here": "bare anatase TiO₂(101)"}], "method": {"slab": "The slab was cut from the bulk crystal, with 4 corrugated layers, of which the lowest is held. Its back is bare and relaxed. The cell has r²SCAN+rVV10's own lattice constants. For this record DFT relaxed all but the 36 held atoms of the slab's 144 (Ti₄₈O₉₆), in a periodic cell of 11.33 by 10.25 Å at 90° (1.16 nm²) that is 30 Å high. Any DFT that went into making the slab beforehand, as for its lattice constants, was done in our DFT code, another plane-wave PAW code.", "dft": "Plane-wave PAW DFT in VASP 6.6.1, with a cutoff of 500 eV, the Γ point alone, Gaussian smearing of 0.01 eV and a dipole correction. Each gas is one molecule in a box, at the same cutoff. The PAW datasets are VASP's Cl_h, O_GW_new, Si and Ti_sv_GW, whose projectors are applied in real space on slabs. Structures were converged on r²SCAN+rVV10's own forces, to 0.03 eV/Å unless a doubt says otherwise, by our optimiser, in which a learned potential only chooses the next point. Each energy is then a single point from a fresh start, with its total moment held at a whole number. Where a closed shell on a slab had orbitals that polarise easily, or a narrow gap, a start with opposed moments was tried too, and a triplet if that won, if the gap was narrow or, in r²SCAN+rVV10, if one atom had filled and empty levels close together. A molecule with a small gap was tried at other total moments. Other methods began from r²SCAN+rVV10's moments, and on a slab kept an open shell's total. The lowest state is given, and that search can miss a lower one. The values in HSE06-D3(BJ), rev-vdW-DF2 and RPBE are such single points on r²SCAN+rVV10's structures, and not those methods' own minima or saddles. RPBE has no dispersion term, so can put a state that dispersion binds, as it does a large adsorbed molecule, far too high. Short launches in RPBE start each run, seed its spins, and print the charges of r²SCAN+rVV10's orbitals, which they then hold still. Their energies and forces, of which VASP can warn, aren't used.", "search": "Paths were searched with the potential PET-MAD (PET-MAD-S 1.6, learned from r²SCAN without spin), with D3(BJ) added. From 5 choices of reacting atoms it relaxed 160 poses with the bonds half made, tried to climb from 32 of them to saddles, and drove the bonds from 52 other starts, and found 0 paths. The choices were of these sorts: with the molecule's Si brought to an O atom bonded to two Ti, and its Si to a Ti atom bonded to five O, across the bond between those; with the molecule's Si brought to an O atom bonded to two Ti, and its Si to a Ti atom bonded to five O; with the molecule's Si brought to an O atom bonded to three Ti, and its Si to a Ti atom bonded to five O, across the bond between those; with the molecule's Si brought to an O atom bonded to three Ti, and its Si to a Ti atom bonded to five O. A second learned potential made 134 further searches for saddles and relaxed 200 poses of the adsorbed gas. The path that is given began as the second potential's proposal. 2 of the lowest paths were then tried in DFT. The record gives one that runs downhill from the gas if there is one, and otherwise the lowest, preferring those without side reactions. Each saddle has a negative curvature in DFT, and was followed down on both sides. A lower path, or another reaction altogether, may exist. Any barrier between the gas and the path's start wasn't searched for in DFT.", "zero_point_terms": "They are harmonic, from the vibrations of 15 atoms at and around the reacting bonds, with all the others held. Each is for r²SCAN+rVV10's own states, and needn't suit a method whose value is between others. DFT's are from central differences of 0.03 Å, which soften the turning of an X–H, so that a free H₂'s or HF's reads up to about 200i cm⁻¹. "}, "known_errors": ["This sort of step missed our check against measurements. Against 2 measured activation energies of water's and methanol's sticking on Si(001), with zero-point terms added, r²SCAN+rVV10 was off by 0.45 eV on average (123% of their mean size), and too low in each. On the same structures the error was 0.27 eV (74%) in HSE06-D3(BJ), 0.33 eV (92%) in rev-vdW-DF2, 0.15 eV (40%) in RPBE. An apparent activation energy of sticking is only a rough measure of the saddle's energy from the gas. No precursor was checked. These checks, and any counts of repeated searches, are from calculations in our DFT code, another code. On our DFT code's structures for 81 cases, VASP's barriers and energies differed from that code's by a mean 0.016 eV in r²SCAN+rVV10 (1.4% of their mean size), by 0.009 eV or less in HSE06-D3(BJ) and RPBE (under 1%), and by 0.031 eV in rev-vdW-DF2 (3%). In the 38 quickest of 64 cases that were repeated whole, r²SCAN+rVV10's values differed by a median 0.013 eV (1%). But three of those searches ended with another path or site, and had values up to fourfold, or 1.5 eV, apart.", "In 97 random steps of this kind, searched with one potential, a second search with twice the tries found a path more than 0.1 eV lower, or one with no barrier, in 16, where barriers averaged 0.9 eV. Three slower ones hadn't ended, and neither search can find a mechanism that wasn't among its routes.", "In our DFT code, a finer k-mesh moved barriers and reaction energies by under 0.01 eV on average (under 1%), and by 0.17 eV at most.", "Energies are electronic ones, extrapolated to no smearing, with no zero-point, thermal or entropy terms and no spin–orbit coupling. They hold for this slab and coverage, and the slab's size wasn't varied for this case."], "reacting_bonds": {"site_and_mechanism": "with the molecule's Si brought to an O atom bonded to two Ti, and its Si to a Ti atom bonded to five O, across the bond between those", "bonds_to_form": ["Si145–O139", "Si147–Ti133"], "bonds_to_break": ["Si145–Si147"], "bonds_free_to_break_or_stay": ["O139–Ti133"]}, "outcome": "One saddle was found on the path.", "values": [{"quantity": "barrier", "definition": "The energy of the saddle less that of the path's start.", "eV": {"r²SCAN+rVV10": 1.23, "HSE06-D3(BJ)": 1.25, "rev-vdW-DF2": 1.15, "RPBE": 1.2}, "agreement": "The slab's 3 methods with dispersion span 0.10 eV, or 8% of r²SCAN+rVV10's value.", "zero_point_term_to_add_eV": {"r²SCAN+rVV10": -0.01}}, {"quantity": "saddle's energy from the gas", "definition": "The energy of the saddle less that of the reactants apart. It's negative where the saddle lies below the gas's level.", "eV": {"r²SCAN+rVV10": 0.38, "HSE06-D3(BJ)": 0.14, "rev-vdW-DF2": 0.48, "RPBE": 2.36}, "agreement": "The slab's 3 methods with dispersion agree on the sign, and span 0.34 eV, or 89% of r²SCAN+rVV10's value. RPBE, without dispersion, has the same sign as r²SCAN+rVV10.", "zero_point_term_to_add_eV": {"r²SCAN+rVV10": -0.01}}, {"quantity": "reverse barrier", "definition": "The energy of the saddle less that of the path's end.", "eV": {"r²SCAN+rVV10": 1.34, "HSE06-D3(BJ)": 1.49, "rev-vdW-DF2": 1.18, "RPBE": 1.01}, "agreement": "The slab's 3 methods with dispersion span 0.31 eV, or 23% of r²SCAN+rVV10's value.", "zero_point_term_to_add_eV": {"r²SCAN+rVV10": -0.03}}, {"quantity": "largest rise", "definition": "Each method's own largest rise from one state to a later one, between the reactants and the products, among the states that it calculated. In r²SCAN+rVV10 it's from the path's start to the saddle.", "eV": {"r²SCAN+rVV10": 1.23, "HSE06-D3(BJ)": 1.25, "rev-vdW-DF2": 1.15, "RPBE": 2.36}, "agreement": "The slab's 3 methods with dispersion span 0.10 eV, or 8% of r²SCAN+rVV10's value.", "zero_point_term_to_add_eV": {"r²SCAN+rVV10": -0.01}}, {"quantity": "adsorption energy", "definition": "The energy of the path's start less that of the reactants apart. It's negative where the gas binds. In that state O139–Si145 formed already, though none of the step's bonds has parted. Only places near the reacting sites were searched.", "eV": {"r²SCAN+rVV10": -0.86, "HSE06-D3(BJ)": -1.11, "rev-vdW-DF2": -0.68, "RPBE": 1.16}, "agreement": "The slab's 3 methods with dispersion agree on the sign, and span 0.43 eV, or 50% of r²SCAN+rVV10's value. RPBE, without dispersion, has the opposite sign to r²SCAN+rVV10.", "zero_point_term_to_add_eV": {"r²SCAN+rVV10": 0.0}}, {"quantity": "reaction energy", "definition": "The energy of the path's end less that of the reactants apart. It's negative where the step releases energy. The product is the minimum in which this path ends, and may not be the lowest.", "eV": {"r²SCAN+rVV10": -0.97, "HSE06-D3(BJ)": -1.34, "rev-vdW-DF2": -0.7, "RPBE": 1.35}, "agreement": "The slab's 3 methods with dispersion agree on the sign, and span 0.64 eV, or 66% of r²SCAN+rVV10's value. RPBE, without dispersion, has the opposite sign to r²SCAN+rVV10.", "zero_point_term_to_add_eV": {"r²SCAN+rVV10": 0.02}}, {"quantity": "reaction energy to the lowest product found", "definition": "The same equation's energy, to the lowest product of a separate search over sites and conformers, which a learned potential proposed and DFT relaxed. No path to that product was calculated. This case's series take this value. Its route or site, before it relaxed: with the Si moved from a cation to an O atom, which reduces the oxide. In it Ti133 is bonded to O109, O123, O127, O128 and O139; O139 is bonded to Si145, Ti133 and Ti115; O143 is bonded to Si147, Ti137 and Ti119; Si145 is bonded to O139, Cl151, Cl150 and Cl152; Si147 is bonded to O143, Cl146, Cl148 and Cl149.", "eV": {"r²SCAN+rVV10": -3.28, "HSE06-D3(BJ)": -3.06, "rev-vdW-DF2": -2.99, "RPBE": -1.08}, "agreement": "The slab's 3 methods with dispersion agree on the sign, and span 0.29 eV, or 9% of r²SCAN+rVV10's value. RPBE, without dispersion, has the same sign as r²SCAN+rVV10."}], "rate_constants": {"about": "log₁₀ of rates in s⁻¹ over one saddle at one site, by harmonic transition-state theory. Each takes its method's energies, and r²SCAN+rVV10's quantum vibrations of the atoms that the zero-point terms cover, with those under 50 cm⁻¹ raised to that. The spread is that of the methods with dispersion. It isn't the whole error, since tunnelling, other paths, anharmonic motion and the other atoms' entropy are left out. None is given where a barrier is too low for the theory, or from a molecule that the method binds by under 3kT. They haven't been checked against measurements, and aren't rates of growth or etching.", "tables": [{"of": "From the gas over the saddle. It's for a free site and an ideal gas at 1 Torr, and holds while adsorbed molecules mostly desorb again. None is given where they would mostly fill the site.", "rates": [{"celsius": 100, "log10_per_second": {"r²SCAN+rVV10": -6.4, "HSE06-D3(BJ)": null, "rev-vdW-DF2": -7.8, "RPBE": -33.2}}, {"celsius": 200, "log10_per_second": {"r²SCAN+rVV10": -5.2, "HSE06-D3(BJ)": -2.7, "rev-vdW-DF2": -6.3, "RPBE": -26.4}, "spread_in_decades": 3.6}, {"celsius": 300, "log10_per_second": {"r²SCAN+rVV10": -4.4, "HSE06-D3(BJ)": -2.3, "rev-vdW-DF2": -5.3, "RPBE": -21.8}, "spread_in_decades": 3.0}, {"celsius": 400, "log10_per_second": {"r²SCAN+rVV10": -3.8, "HSE06-D3(BJ)": -2.0, "rev-vdW-DF2": -4.6, "RPBE": -18.6}, "spread_in_decades": 2.6}]}, {"of": "From the path's start over the saddle. The molecule can desorb instead, so this doesn't rank gases by how readily they react.", "rates": [{"celsius": 100, "log10_per_second": {"r²SCAN+rVV10": -3.7, "HSE06-D3(BJ)": -4.0, "rev-vdW-DF2": -2.7, "RPBE": null}, "spread_in_decades": 1.3}, {"celsius": 200, "log10_per_second": {"r²SCAN+rVV10": -0.2, "HSE06-D3(BJ)": -0.4, "rev-vdW-DF2": 0.6, "RPBE": null}, "spread_in_decades": 1.0}, {"celsius": 300, "log10_per_second": {"r²SCAN+rVV10": 2.1, "HSE06-D3(BJ)": 1.9, "rev-vdW-DF2": 2.7, "RPBE": null}, "spread_in_decades": 0.8}, {"celsius": 400, "log10_per_second": {"r²SCAN+rVV10": 3.7, "HSE06-D3(BJ)": 3.5, "rev-vdW-DF2": 4.3, "RPBE": null}, "spread_in_decades": 0.8}]}, {"of": "Backwards from the path's end over the saddle.", "rates": [{"celsius": 100, "log10_per_second": {"r²SCAN+rVV10": -5.1, "HSE06-D3(BJ)": -7.0, "rev-vdW-DF2": -2.9, "RPBE": -0.6}, "spread_in_decades": 4.1}, {"celsius": 200, "log10_per_second": {"r²SCAN+rVV10": -1.3, "HSE06-D3(BJ)": -2.8, "rev-vdW-DF2": 0.5, "RPBE": 2.3}, "spread_in_decades": 3.3}, {"celsius": 300, "log10_per_second": {"r²SCAN+rVV10": 1.2, "HSE06-D3(BJ)": -0.1, "rev-vdW-DF2": 2.6, "RPBE": 4.1}, "spread_in_decades": 2.7}, {"celsius": 400, "log10_per_second": {"r²SCAN+rVV10": 2.9, "HSE06-D3(BJ)": 1.8, "rev-vdW-DF2": 4.1, "RPBE": 5.4}, "spread_in_decades": 2.3}]}]}, "notes": ["HSE06-D3(BJ)'s exact exchange is on VASP's coarser grid (PRECFOCK = Fast). "], "states": {"about": "All of these are r²SCAN+rVV10's, unless a key names another method. An atom's number is its place in the cell, and a bonded neighbour is any atom within about 1.3 times the sum of the covalent radii, which at a saddle can be a mere contact. Energies count from the surface before the step, with any arriving gas far away. An imaginary wavenumber is from DFT's curvature along a direction that the optimiser's model gave, so its size is roughly a lower limit. A slab's gap and edges are those of the whole thin slab at its k-points, surface states and underside included, so they aren't the material's own. Where a molecule has no bound empty level, its LUMO is a state of its box. The dipole is the whole cell's, and is positive where its positive end is on top. Bader's charges are from VASP's smooth valence density, in basins that critic2 found, and in tests lay up to 0.23 e from those of our DFT code (about 6% of Si's, and 10% of H's). Bader's charges are left out where their basins were doubtful, and on a slab with covalent bonds between like atoms, where their signs can mislead. Hirshfeld's are on another scale, and are usually several times smaller. ", "in_order": [{"state": "the surface before the step", "is": "a minimum", "lengths_Å": {"O139–Ti133": 1.82}, "bonded_neighbours_Å": {"Ti133": "O109 1.77, O139 1.82, O128 1.97, O127 1.97, O123 2.03", "O139": "Ti133 1.82, Ti115 1.83"}, "bader_charges_e": {"Ti133": 2.27, "O139": -1.03}, "hirshfeld_charges_e": {"O139": -0.44}, "gap_eV": {"r²SCAN+rVV10": 2.89, "HSE06-D3(BJ)": 4.04}, "band_edges_from_the_vacuum_eV": {"r²SCAN+rVV10": {"highest_filled": -7.85, "lowest_empty": -4.97}, "HSE06-D3(BJ)": {"highest_filled": -8.58, "lowest_empty": -4.54}}, "dipole_e_Å": 0.0}, {"state": "the arriving gas", "is": "a molecule of Si₂Cl₆", "lengths_Å": {"Si145–Si147": 2.33}, "bonded_neighbours_Å": {"Si145": "Cl152 2.03, Cl150 2.03, Cl151 2.03, Si147 2.33", "Si147": "Cl146 2.03, Cl149 2.03, Cl148 2.03, Si145 2.33"}, "hirshfeld_charges_e": {"Si145": 0.26, "Si147": 0.26}, "homo_lumo_gap_eV": {"r²SCAN+rVV10": 6.09, "HSE06-D3(BJ)": 6.83}}, {"state": "the path's start", "is": "a minimum", "energy_eV": -0.86, "lengths_Å": {"Si145–O139": 1.77, "Si147–Ti133": 3.77, "Si145–Si147": 2.33, "O139–Ti133": 2.06}, "bonded_neighbours_Å": {"Ti133": "O109 1.80, O123 1.94, O128 1.96, O127 1.96, O139 2.06, Cl146 2.65", "O139": "Si145 1.77, Ti115 2.03, Ti133 2.06", "Si145": "O139 1.77, Cl151 2.13, Cl150 2.13, Cl152 2.26, Si147 2.33", "Si147": "Cl149 2.03, Cl148 2.03, Cl146 2.13, Si145 2.33"}, "hirshfeld_charges_e": {"O139": -0.41, "Si145": 0.31, "Si147": 0.27}, "gap_eV": {"r²SCAN+rVV10": 1.7, "HSE06-D3(BJ)": 2.61}, "dipole_e_Å": -0.52, "other_bonds_since_the_reactants": "Ti133–Cl146, Ti135–Cl150 and Ti138–Cl151 formed"}, {"state": "the saddle", "is": "a saddle", "energy_eV": 0.38, "lengths_Å": {"Si145–O139": 1.64, "Si147–Ti133": 3.08, "Si145–Si147": 3.0, "O139–Ti133": 2.16}, "angles_deg": {"Si147–Si145–O139": 82, "Ti133–O139–Si145": 135, "Si145–Si147–Ti133": 71, "O139–Ti133–Si147": 73}, "bonded_neighbours_Å": {"Ti133": "O109 1.85, O123 1.94, O127 1.95, O128 1.95, O139 2.16, Si147 3.08", "O139": "Si145 1.64, Ti115 2.00, Ti133 2.16", "Si145": "O139 1.64, Cl152 2.06, Cl151 2.12, Cl150 2.12", "Si147": "Cl149 2.07, Cl148 2.08, Cl146 2.08, Ti133 3.08"}, "bader_charges_e": {"Ti133": 2.26, "O139": -1.48, "Si145": 2.82, "Si147": 1.74, "sum over the atoms from the gas": 0.25}, "hirshfeld_charges_e": {"O139": -0.4, "Si145": 0.41, "Si147": 0.16}, "gap_eV": {"r²SCAN+rVV10": 0.78, "HSE06-D3(BJ)": 1.52}, "dipole_e_Å": -0.53, "other_bonds_since_the_reactants": "Ti135–Cl150 and Ti138–Cl151 formed"}, {"state": "the path's end", "is": "a minimum", "energy_eV": -0.97, "lengths_Å": {"Si145–O139": 1.61, "Si147–Ti133": 2.68, "Si145–Si147": 4.02, "O139–Ti133": 2.34}, "bonded_neighbours_Å": {"Ti133": "O123 1.84, O128 1.94, O127 1.94, O109 1.97, O139 2.34, Si147 2.68", "O139": "Si145 1.61, Ti115 2.11, Ti133 2.34", "Si145": "O139 1.61, Cl152 2.00, Cl151 2.08, Cl150 2.08", "Si147": "Cl146 2.06, Cl149 2.08, Cl148 2.08, Ti133 2.68"}, "bader_charges_e": {"Ti133": 2.15, "O139": -1.5, "Si145": 2.98, "Si147": 1.81, "sum over the atoms from the gas": 0.43}, "hirshfeld_charges_e": {"O139": -0.39, "Si145": 0.43, "Si147": 0.17}, "gap_eV": {"r²SCAN+rVV10": 1.08, "HSE06-D3(BJ)": 1.95}, "dipole_e_Å": -0.4, "other_bonds_since_the_reactants": "Ti135–Cl150 and Ti138–Cl151 formed"}]}, "structures": {"about": "Positions in Å of the reacting groups and the atoms that hold them, with the vacuum along +z. The slab is periodic in its plane, so two bonded atoms may be printed a cell apart. The minima and saddles are r²SCAN+rVV10's.", "the path's start": "O109 1.89 2.05 16.55; Ti115 1.89 3.94 17.25; O123 1.89 -0.80 17.41; O127 -0.02 0.61 18.12; O128 3.79 0.61 18.12; Ti133 1.89 1.04 18.04; Ti135 3.79 6.18 18.02; Ti138 -0.02 6.18 18.02; O139 1.89 2.87 18.97; Si145 1.90 3.58 20.60; Cl146 1.87 -0.09 20.44; Si147 1.95 1.57 21.78; Cl148 3.72 1.26 22.73; Cl149 0.35 1.20 22.97; Cl150 3.65 4.77 20.34; Cl151 0.14 4.75 20.36; Cl152 1.92 4.21 22.77", "the saddle": "O109 1.89 2.08 16.65; Ti115 1.89 3.99 17.20; O123 1.89 -0.77 17.39; O127 -0.02 0.60 18.25; O128 3.79 0.60 18.24; Ti133 1.89 1.01 18.17; Ti135 3.80 6.21 17.99; Ti138 -0.02 6.21 17.99; O139 1.89 3.03 18.96; Si145 1.89 3.68 20.46; Cl146 1.89 -1.15 20.51; Si147 1.90 0.79 21.25; Cl148 3.64 0.76 22.38; Cl149 0.24 0.73 22.48; Cl150 3.59 4.93 20.39; Cl151 0.19 4.94 20.39; Cl152 1.89 3.55 22.52", "the path's end": "O109 1.89 2.11 16.61; Ti115 1.89 3.89 17.24; O123 1.89 -0.85 17.39; O127 -0.04 0.57 18.13; O128 3.81 0.57 18.13; Ti133 1.89 0.84 18.12; Ti135 3.78 6.20 17.98; Ti138 -0.01 6.20 17.97; O139 1.89 2.96 19.13; Si145 1.88 3.90 20.43; Cl146 1.88 -2.11 21.12; Si147 1.88 -0.11 20.62; Cl148 3.62 0.54 21.57; Cl149 0.15 0.54 21.58; Cl150 3.58 5.10 20.45; Cl151 0.19 5.10 20.45; Cl152 1.89 3.20 22.31"}, "run_times": ["search for the step's paths with the learned potential PET-MAD and D3(BJ) (152 atoms): 20,663 s on 16 vCPUs (AMD EPYC).", "first guesses at the step's saddles with the learned potential PET-MAD and D3(BJ) (152 atoms): 735 s on 16 vCPUs (AMD EPYC).", "searches for saddles and their ends with a learned potential, and not DFT, 3 runs (152 atoms): 24 to 374 s each on one shared H100.", "turning groups about their bonds, with no energies: 3 s on 4 vCPUs (Intel Xeon).", "relaxations with a learned potential, and not DFT, 2 runs (152 atoms): 25 to 61 s each on one shared H100.", "checks of the proposed structures with the learned potential PET-MAD and D3(BJ), 2 runs (152 atoms): 33 to 345 s each on 8 vCPUs (AMD EPYC, Intel Xeon).", "r²SCAN+rVV10 relaxation in VASP, with the learned potential PET-MAD choosing the steps, 11 runs (144 to 152 atoms): 911 to 4,399 s each on 32 vCPUs (AMD EPYC, Intel Xeon).", "r²SCAN+rVV10 single point in VASP, after a rough start in RPBE, 14 runs (144 to 152 atoms): 394 to 4,649 s each on 32 vCPUs (AMD EPYC, Intel Xeon).", "r²SCAN+rVV10 relaxation of a molecule in VASP, with the learned potential PET-MAD choosing the steps (8 atoms): 668 s on 8 vCPUs (AMD EPYC).", "r²SCAN+rVV10 single point of a molecule in VASP, after a rough start in RPBE (8 atoms): 175 s on 8 vCPUs (AMD EPYC).", "r²SCAN+rVV10 search for saddles and their ends in VASP, with the learned potential PET-MAD choosing the steps (152 atoms): 7,341 s on 32 vCPUs (Intel Xeon).", "search for the lowest product with the learned potential PET-MAD and D3(BJ) (152 atoms): 986 s on 16 vCPUs (AMD EPYC).", "relaxations with the learned potential PET-MAD and D3(BJ) (152 atoms): 95 s on 16 vCPUs (Intel Xeon).", "rev-vdW-DF2 single point in VASP, after a rough start in RPBE, 5 runs (144 to 152 atoms): 605 to 3,252 s each on 16 vCPUs (AMD EPYC, Intel Xeon).", "RPBE single point in VASP, after a rough start in RPBE, 5 runs (144 to 152 atoms): 559 to 2,766 s each on 16 vCPUs (AMD EPYC, Intel Xeon).", "HSE06-D3(BJ) single point in VASP, after a rough start in RPBE, 5 runs (144 to 152 atoms): 2,466 to 34,681 s each on 32 vCPUs (AMD EPYC).", "rev-vdW-DF2 single point of a molecule in VASP, after a rough start in RPBE (8 atoms): 82 s on 8 vCPUs (AMD EPYC).", "RPBE single point of a molecule in VASP, after a rough start in RPBE (8 atoms): 45 s on 8 vCPUs (AMD EPYC).", "HSE06-D3(BJ) single point of a molecule in VASP, after a rough start in RPBE (8 atoms): 70 s on 8 vCPUs (AMD EPYC).", "r²SCAN+rVV10 force constants by finite differences in VASP, 4 runs (144 to 152 atoms): 7,213 to 20,606 s each on 32 vCPUs (AMD EPYC).", "r²SCAN+rVV10 force constants by finite differences in VASP (8 atoms): 2,089 s on 8 vCPUs (AMD EPYC)."]}